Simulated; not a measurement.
{"formula": "HfNbNi6", "space_group": "P-6m2", "property": "plasma frequency and Fermi velocity", "method": {"name": "r²SCAN", "program": "The DFT code and BoltzTraP2 26.3.1", "known_error": "In our tests on 28 metals, its plasma frequencies missed the measured ones by 13% in the median and were mostly too high, most of all in the magnets Fe and FeSn, at 1.7 and 2.6 times the measured."}, "notes": ["BoltzTraP2 interpolated the bands from 168 irreducible k-points. The sums over the Fermi surface are at 300 K, without spin–orbit coupling. The plasma frequency is Drude's, unscreened. All electrons are taken to have one mean free path λ, which isn't calculated. Correlations that make electrons heavier are left out."], "values": {"plasma_frequency_eV": 2.93, "rms_fermi_velocity_1e5_m_per_s": 2.85, "resistivity_times_mean_free_path_1e-16_ohm_m2": 19.0, "lowest_plasma_frequency_eV": 2.61, "highest_plasma_frequency_eV": 3.47, "resistivity_times_mean_free_path_along_best_axis_1e-16_ohm_m2": 11.3, "resistivity_times_mean_free_path_along_worst_axis_1e-16_ohm_m2": 28.8}, "structure": {"cell": {"a": 5.159, "c": 4.269}, "sites": [["Hf", "1a", 0, 0, 0], ["Nb", "1d", "1/3", "2/3", 0.5], ["Ni", "3j", 0.5049, 0.4951, 0], ["Ni", "3k", 0.8246, 0.1754, 0.5]], "relaxed_in": "r²SCAN", "starting_structure": "a calculated one, made by putting other elements into a structure from the Materials Project or the Crystallography Open Database and relaxing it with the learned potential PET-OMat"}, "ground_state": {"method": "r²SCAN", "program": "dft", "energy_above_hull_meV_per_atom": 17, "magnetic_order": "none"}, "notes_on_the_results": {"notes": ["The plasma frequency is 2.61 eV in the ab plane and 3.47 along c, with a root mean square of 2.93. On their own k-mesh, these sums have 0.50 states per eV and atom at the Fermi level.", "The resistivity times λ is 28.8 × 10⁻¹⁶ Ω m² in the ab plane and 11.3 along c, with a harmonic mean of 19.0."]}, "run_times": {"this_property": ["r²SCAN single point with band energies, 2 runs (8 atoms, 576 k-points): 19 s (bands at 72 k-points) and 33 s (bands at 168 k-points) on 4 vCPUs (AMD EPYC).", "r²SCAN single point with band energies (8 atoms, 576 k-points, bands at 320 k-points): 18 s on 16 vCPUs (AMD EPYC).", "BoltzTraP2, band interpolation and Boltzmann transport, 2 runs (8 atoms, 6 bands): 3 s (72 irreducible k-points) and 4 s (168 irreducible k-points) on 4 vCPUs (AMD EPYC).", "Together these used 8.7 vCPU-minutes."]}}